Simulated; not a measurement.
{"formula": "Cu2CdGeS4", "space_group": "Pmn2_1", "property": "point defect", "of": {"defect": "In on Cd's site"}, "method": {"name": "DD-RSH-CAM supercell at one k-point, with the atoms held where r²SCAN left them after a search in PBEsol, and corrected for its size", "program": "VASP 6.6.1, with our DFT code for the band gap and the permittivities, and pydefect 0.10.1 for the correction", "known_error": "Seventeen donors' levels were 0.19 eV from measured ones on average, but the six deeper than 0.1 eV were 0.4 off and the worst 1.7."}, "notes": ["Charges from +1 to −1 were calculated, in a supercell of 64 atoms whose images lie 11.9 Å apart. There, at one mean-value k-point, away from Γ, VASP relaxed nine defect structures with PBEsol, and then, with r²SCAN, the best at each charge that the defect held. A relaxation stops, often at its first step in the second functional, once it is predicted to gain under 4 meV more in the first or 8 meV in the second, and that gain is counted. One that runs out of steps may have up to 50 meV left. The size correction (after Kumagai and Oba) uses a static permittivity of 9.8 to 10.7 by axis.", "Only the nearest neighbours are listed, so longer bonds may be left out.", "The remaining notes are on the crystal's structure and ground state.", "r²SCAN puts Cu's and Ag's filled d levels too high, so such a compound's gap is typically 0.6 to 1.1 eV too narrow, and can close."], "caution": "Some of these results are doubtful; see the notes after them.", "values": {"host_band_gap_eV": 2.23, "stable_charges": [1, 0, -1], "transition_levels": [{"charges": "+1/0", "above_valence_band_eV": 2.06, "below_conduction_band_eV": 0.17}, {"charges": "0/-1", "above_valence_band_eV": 2.1, "below_conduction_band_eV": 0.14}]}, "structure": {"cell": {"a": 7.698, "b": 6.536, "c": 6.293}, "sites": [["Cu", "4b", 0.2494, 0.172, 0], ["Cd", "2a", 0, 0.3423, 0.498], ["Ge", "2a", 0, 0.6776, 0.9958], ["S", "2a", 0, 0.3451, 0.9027], ["S", "2a", 0, 0.7047, 0.3523], ["S", "4b", 0.2304, 0.8449, 0.863]], "relaxed_in": "r²SCAN", "starting_structure": "a measured one from the Crystallography Open Database"}, "ground_state": {"method": "r²SCAN", "program": "our DFT code", "energy_above_hull_meV_per_atom": 0, "magnetic_order": "none"}, "notes_on_the_results": {"notes": ["VASP then ran DD-RSH-CAM on three of the defect's structures and on the perfect cell, with the atoms held. Those are the states that were stable in r²SCAN or might become so, and the hybrid hasn't tested any other charge. The valence-band top is the perfect cell's highest level, moved by r²SCAN's step from its k-point to the true top, and the gap of 2.2 eV is DD-RSH-CAM's by our DFT code. DD-RSH-CAM's share of exact exchange falls from 100% at short range to 13% at long range, which is the inverse of the crystal's electronic permittivity, and is half way between at 0.4 Å. In our tests DD-RSH-CAM gives Cu₂O its measured gap, but makes those of CuCl, CuBr and CuI 0.5 to 0.8 eV too wide.", "As the Fermi level rises through the gap, the defect's charge goes from +1 to 0, then −1. (+1/0) lies 2.06 eV above the valence-band top and 0.17 eV below the conduction-band bottom. (0/−1) lies 2.10 eV above the valence-band top and 0.14 eV below the conduction-band bottom.", "Counting from the valence-band top, the study from r²SCAN's energies, in HSE06's gap of 1.7 eV, has (+1/0) at 1.57 eV. That puts (+1/0) 0.10 eV below HSE06's conduction-band bottom.", "At a charge of +1, it has 4 S at 2.51 Å, where Cd had 4 S at 2.55 Å. At a charge of 0, with one unpaired electron and 41% of the atoms' spin on one In, it has 4 S at 2.64 Å, where Cd had 4 S at 2.55 Å. At a charge of −1, it has 4 S at 2.85 to 2.91 Å, where Cd had 4 S at 2.55 Å, and lies 0.3 Å off the site.", "The charge 0 is stable by only 0.02 eV, which is within this method's error, so it may not be stable at all."]}, "run_times": {"this_property": ["Our DFT code, r²SCAN DFPT permittivity and Born charges with their ground state (16 atoms, 72 k-points, 504-point k-mesh for the density and further k-points of its own for the field's response): 3.6 min on 16 vCPUs (AMD EPYC).", "Our DFT code, RPA@r²SCAN dielectric matrix at one q-point with its ground state (16 atoms, 2 k-points, 1,321 empty bands, 150 eV screening cutoff): 35 s on 16 vCPUs (AMD EPYC).", "Our DFT code, DD-RSH-CAM single point (16 atoms, 54 k-points): 3.0 min on 16 vCPUs (AMD EPYC).", "Our DFT code, r²SCAN single point (16 atoms, 36 k-points): 9 s on 4 vCPUs (AMD EPYC).", "Our DFT code, HSE06 single point (16 atoms, 54 k-points): 75 s on 16 vCPUs (AMD EPYC).", "Our DFT code, r²SCAN single point with band energies (16 atoms, 64 k-points, bands at 4 k-points): 14 s on 4 vCPUs (AMD EPYC).", "Our DFT code, r²SCAN DFPT Γ-point phonons, permittivity and Born charges with their ground state (16 atoms, 72 k-points, 504-point k-mesh for the density and further k-points of its own for the field's response): 3.0 min on 16 vCPUs (AMD EPYC).", "pydefect, finite-size charge corrections, 13 runs: 1 to 3 s each on 4 vCPUs, summing to 29 s.", "Its runs, timed or not, include those on the perfect crystal, and the semilocal search for the defect's structures."]}}